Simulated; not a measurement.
{"formula": "Ca8Rh3Ag2", "space_group": "Cmmm", "property": "plasma frequency and Fermi velocity", "method": {"name": "r²SCAN", "program": "The DFT code and BoltzTraP2 26.3.1", "known_error": "In our tests on 28 metals, its plasma frequencies missed the measured ones by 13% in the median and were mostly too high, most of all in the magnets Fe and FeSn, at 1.7 and 2.6 times the measured."}, "notes": ["BoltzTraP2 interpolated the bands from 1881 irreducible k-points. The sums over the Fermi surface are at 300 K, without spin–orbit coupling. The plasma frequency is Drude's, unscreened. All electrons are taken to have one mean free path λ, which isn't calculated. Correlations that make electrons heavier are left out."], "structure": {"cell": {"a": 9.896, "b": 14.342, "c": 4.979}, "sites": [["Ca", "4i", 0, 0.1153, 0], ["Ca", "4i", 0, 0.3856, 0], ["Ca", "8q", 0.2474, 0.3858, 0.5], ["Rh", "2c", 0.5, 0, 0.5], ["Rh", "4g", 0.2528, 0, 0], ["Ag", "4j", 0, 0.2529, 0.5]], "relaxed_in": "r²SCAN", "starting_structure": "a calculated one from the Alexandria database"}, "values": {"plasma_frequency_eV": 2.12, "rms_fermi_velocity_1e5_m_per_s": 3.7, "resistivity_times_mean_free_path_1e-16_ohm_m2": 42.9, "lowest_plasma_frequency_eV": 1.97, "highest_plasma_frequency_eV": 2.32, "resistivity_times_mean_free_path_along_best_axis_1e-16_ohm_m2": 36.9, "resistivity_times_mean_free_path_along_worst_axis_1e-16_ohm_m2": 49.0}, "ground_state": {"method": "r²SCAN", "program": "dft", "energy_above_hull_meV_per_atom": 80, "magnetic_order": "none"}, "notes_on_the_results": {"notes": ["The plasma frequency is 2.32 eV along c, 2.05 along a and 1.97 along b, with a root mean square of 2.12. On their own k-mesh, these sums have 0.34 states per eV and atom at the Fermi level.", "The resistivity times λ is 36.9 × 10⁻¹⁶ Ω m² along c, 44.5 along a and 49.0 along b, with a harmonic mean of 42.9."]}, "run_times": {"this_property": ["r²SCAN single point with band energies, 10 runs (13 atoms, 120 k-points): from 11 s (bands at 48 k-points) to 1.9 min (bands at 320 k-points) on 16 vCPUs, summing to 7.8 min.", "BoltzTraP2, band interpolation and Boltzmann transport, 5 runs (13 atoms): from 3 s (7 bands, 48 irreducible k-points) to 23 s (8 bands, 1,881 irreducible k-points) on 4 vCPUs (AMD EPYC), summing to 38 s.", "Together these used 2.1 vCPU-hours."]}}